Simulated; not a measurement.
{"formula": "Zr2CoNi", "space_group": "P2_1/m", "property": "magnetic ground state among collinear orders", "method": {"name": "r²SCAN", "program": "dft", "known_error": "On metals of V to Ni other than oxides and halides in our tests, it told rightly whether a magnet has a net moment or is an antiferromagnet in 82 of 96, made strong magnets' net moments 14% too large on average, and gave moments to 13 of 22 that have no magnetic order. Its competing phases and elements may have used any of our builds. Put on one zero, their energies agreed within 0.13 meV per atom in nine of ten, but about one magnetic run in fifty ended in another state."}, "notes": ["The moments are spins alone, and a site's is that within a sphere whose radius is about 0.4 of its atom's shortest bond.", "A label such as Zr2 counts that element's sites, in the structure's order.", "r²SCAN puts the magnetic metals Cr, Fe and Co too low in energy beside many of their compounds, so one that has been made can seem unstable, most of all where that element is among its competing phases.", "Plain r²SCAN's moments in the antiferromagnetic metals that we tested were about right where the measured ones are large, but 1 to 2 μB too high where those are about 2 μB or less. Plain r²SCAN also gives moments, small or large, to many metals that have no magnetic order."], "caution": "Some of these results are doubtful; see the notes after them.", "structure": {"cell": {"a": 5.234, "b": 4.103, "c": 6.396, "beta": 107.71}, "sites": [["Zr", "2e", 0.2208, 0.25, 0.433], ["Zr", "2e", 0.2225, 0.25, 0.9291], ["Co", "2e", 0.6732, 0.25, 0.2903], ["Ni", "2e", 0.6672, 0.25, 0.7941]], "relaxed_in": "r²SCAN", "starting_structure": "a calculated one from the Alexandria database"}, "values": {"magnetic_order": "antiferromagnetic", "kind_of_order_is_decided_in_this_method": true, "net_moment_μB_per_formula_unit": 0.0, "site_moments_μB": {"Zr2": [0.08, -0.08], "Co": [0.85, -0.85], "Ni": [0.06, -0.06]}, "list_of_orders": [{"order": "the ground state's order (spins opposed in none of the Co–Co pairs at 4.10 Å and all at 4.15 Å)", "energy_meV_per_magnetic_atom": -10.1}, {"order": "no moments", "energy_meV_per_magnetic_atom": 0}]}, "ground_state": {"method": "r²SCAN", "program": "dft", "energy_above_hull_meV_per_atom": 57}, "notes_on_the_results": {"notes": ["By their coarse meshes of k-points, the list's energies can be several meV off.", "Another structure of this formula, one from the Materials Project in space group Amm2, lies 9 meV per atom below the crystal.", "Spins are parallel out to 4.10 Å, and opposed in all of the Co–Co pairs at 4.15 Å and in all at 4.19 Å. The spins form alternating (001) layers, 2.6 to 3.5 Å apart.", "This is the lowest state found from 27 collinear starts. The list's distances and energies, per Co, are from rougher runs with fewer k-points, on one structure close to the final one. With the two compared states relaxed and with the full k-points, this state lies 6.1 meV per Co below the state without moments."]}}